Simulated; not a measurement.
{"formula": "SrAg3Al2", "space_group": "Cmcm", "property": "relaxed structure and formation energy", "method": {"name": "r²SCAN", "program": "dft", "known_error": "On alloys and other crystals with few anions or none in our tests, it missed measured formation enthalpies by 0.05 eV per atom and volumes by 1.5% on average. Its competing phases and elements may have used any of our builds. Put on one zero, their energies agreed within 0.13 meV per atom in nine of ten, but about one magnetic run in fifty ended in another state."}, "notes": ["A learned potential took the relaxation's first steps, and DFT finished it. No distortion of lower symmetry was looked for, except any that an order of spins or orbitals brings, so the crystal may be unstable against one.", "The hull is built from a list of measured and predicted phases of these elements, in the same method. Most of those were relaxed by a learned potential and then loosely by DFT, which in a few left the potential's cell as it was.", "In our tests the cohesive energies of 22 transition metals missed by 0.4 eV per atom on average, and a compound carries its elements' errors in proportion.", "The states at the Fermi level are averaged over about 0.1 eV.", "A label such as Ag1 counts that element's sites, in the structure's order.", "The formation energy is relative to fcc Sr (ferromagnetic in r²SCAN, unlike the real metal; the moments lower that metal by about 8 meV per Sr atom), fcc Ag and fcc Al."], "caution": "Some of these results are doubtful; see the notes after them.", "structure": {"cell": {"a": 10.664, "b": 8.827, "c": 5.462}, "sites": [["Sr", "4c", 0, 0.1828, 0.25], ["Ag", "4c", 0, 0.5586, 0.25], ["Ag", "8g", 0.1954, 0.7722, 0.25], ["Al", "8e", 0.2862, 0, 0]], "relaxed_in": "r²SCAN", "before_relaxation": {"source": "a calculated one from the Open Quantum Materials Database", "space_group": "Cmcm", "cell": {"a": 10.703, "b": 8.818, "c": 5.505}, "sites": [["Sr", "4c", 0, 0.1798, 0.25], ["Ag", "4c", 0, 0.5572, 0.25], ["Ag", "8g", 0.1937, 0.7745, 0.25], ["Al", "8e", 0.2871, 0, 0]]}}, "values": {"formation_energy_eV_per_atom": -0.277, "energy_above_hull_meV_per_atom": 1, "cohesive_energy_eV_per_atom": 3.21, "band_gap_eV": 0.0, "states_at_fermi_level_per_eV_per_atom": 0.35, "unenhanced_sommerfeld_coefficient_mJ_per_K2_per_mol_of_atoms": 0.83, "density_g_per_cm3": 6.01, "volume_Å3_per_atom": 21.42, "magnetic_order": "none", "dimensions_of_bonding": 3, "is_polar": false, "nearest_neighbours_Å": {"Ag–Al": 2.62, "Sr–Ag": 3.32}, "neighbours": {"Sr": "11 Ag (9 at 3.32 to 3.56 and 2 at 4.18 Å), 8 Al (4 at 3.71 and 4 at 3.86 Å) and 2 Sr at 4.23 Å", "Ag1": "4 Al at 2.71 Å, 4 Ag (2 at 2.81 and 2 at 2.92 Å) and 3 Sr (1 at 3.32 and 2 at 3.56 Å)", "Ag2": "4 Al (2 at 2.62 and 2 at 2.77 Å), 3 Ag (1 at 2.81 and 2 at 2.99 Å) and 4 Sr (1 at 3.34, 2 at 3.46 and 1 at 4.18 Å) [2 more Ag at 4.12 to 4.17 Å]", "Al": "6 Ag (2 at 2.62, 2 at 2.71 and 2 at 2.77 Å), 2 Al at 2.73 Å and 2 Sr at 3.71 Å"}, "lowest_mixture_of_other_formulas": [{"formula": "Sr2Ag6Al3", "space_group": "R-3c", "share_of_atoms": 0.642, "formation_energy_eV_per_atom": -0.286, "structure_is_by_analogy": true}, {"formula": "SrAg2Al3", "space_group": "P6/mmm", "share_of_atoms": 0.25, "formation_energy_eV_per_atom": -0.302, "structure_is_from": "Alexandria"}, {"formula": "SrAg8Al4", "space_group": "I4/mmm", "share_of_atoms": 0.108, "formation_energy_eV_per_atom": -0.176, "structure_is_from": "OQMD"}], "energy_above_that_mixture_meV_per_atom": 1}, "notes_on_the_results": {"notes": ["Another structure of this formula, one built by analogy with a form of SrAu₃Al₂, in space group Pnma, lies 1 meV per atom above the crystal, which counts as a tie, and has nearly the same volume.", "No lower state came from starting with parallel spins."]}, "run_times": {"relaxation_and_ground_state": ["The learned potential PET-MAD, first guess at the structure, which DFT may not use (12 atoms): 18 s on 4 vCPUs (AMD EPYC).", "r²SCAN single point, 4 runs (12 atoms): from 9 s (120 k-points, light settings) to 19 s (48 k-points, spin-polarised) on 4 vCPUs (AMD EPYC), summing to 60 s.", "r²SCAN single point (12 atoms, 360 k-points): 9 s on 16 vCPUs (AMD EPYC).", "r²SCAN relaxation (12 atoms, 180 k-points, 6 steps): 12 s on 16 vCPUs (AMD EPYC).", "r²SCAN single point with band energies (12 atoms, 180 k-points, bands at 144 k-points): 10 s on 16 vCPUs (AMD EPYC).", "Together these used 13 vCPU-minutes."]}}